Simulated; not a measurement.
{"formula": "PbZn2F6", "space_group": "P-31m", "property": "spin–orbit splittings at the band edges", "method": {"name": "r²SCAN with spin–orbit coupling", "program": "dft", "known_error": "In our tests on 11 semiconductors with no atom heavier than tellurium, r²SCAN's split-off energies were typically 5% under the measured ones (in Carrier and Wei, arXiv:cond-mat/0403409), while its gaps are usually too narrow, and its spin splittings have had only one test against measurement (Sakano et al., arXiv:1205.3005)."}, "notes": ["The bands, and so the gap, were made self-consistent with spin–orbit coupling, with no atom moved.", "The crystal has an inversion, which with time reversal keeps every level twofold, so no band's spins are split.", "Coordinates of k are in the reciprocal axes of the conventional cell.", "The remaining notes are on the crystal's structure and ground state.", "Without spin–orbit coupling, the gap in r²SCAN of a halide of Tl or Pb is typically about 10% too narrow.", "With spin–orbit coupling a gap in r²SCAN is usually too narrow, so it needn't be nearer the real one than the gap without."], "values": {"r²SCAN_gap_without_the_coupling_eV": 4.58, "r²SCAN_gap_with_the_coupling_eV": 4.26, "valence_top_at": "near k = (0.33, 0.33, 0.21)", "conduction_bottom_at": "A", "valence_spin_splitting_meV": 0, "valence_spin_splitting_coefficient_α_eV_Å": 0, "conduction_spin_splitting_meV": 0, "conduction_spin_splitting_coefficient_α_eV_Å": 0}, "structure": {"cell": {"a": 5.344, "c": 5.24}, "sites": [["Pb", "1a", 0, 0, 0], ["Zn", "2d", "1/3", "2/3", 0.5], ["F", "6k", 0.3683, 0, 0.2871]], "relaxed_in": "r²SCAN", "starting_structure": "a calculated one from the Alexandria database"}, "ground_state": {"method": "r²SCAN", "program": "dft", "energy_above_hull_meV_per_atom": 10, "magnetic_order": "none"}, "notes_on_the_results": {"notes": ["Without the coupling, neither edge is a threefold level that lies clear of the other bands, so no split-off energy is given."]}, "run_times": {"this_property": ["r²SCAN+SOC single point with band energies (9 atoms, 81 k-points, with a search for the band edges over many further k-points): 6 s on 16 vCPUs (AMD EPYC)."]}}